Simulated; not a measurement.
{"formula": "C3H3CsN2O3S", "space_group": "P2_1/c", "property": "dielectric response", "method": {"name": "r²SCAN perturbation theory for the field, and r²SCAN+rVV10 finite displacements for the vibrations, at 0 K", "program": "dft"}, "notes": ["Harmonic stretches of bonds to H lie several per cent above the real ones.", "Any group that turns in the real crystal, and would add to the static permittivity, is held here in one orientation.", "The indices and the reflectance, at normal incidence, hold well below the gap and above the vibrations, and the polarisability is by Clausius and Mossotti's relation. A single permittivity is a mean over directions, and the single index and the reflectance follow from the mean electronic permittivity. The principal indices are listed lowest first, and the birefringence is their spread.", "Tensors have x along a and y in the plane of a and b, and a Born tensor is that of the atom at its site's listed position, with a row for each direction of the field. An element's sites are numbered in the structure's order.", "The listed frequencies are harmonic, at Γ and transverse, with each degenerate set given once. Stability away from Γ wasn't calculated.", "The remaining notes are on the crystal's structure and ground state.", "The gap in r²SCAN+rVV10 is typically 20 to 30% too narrow, by our tests."], "values": {"static_permittivity": 4.55, "electronic_permittivity": 2.56, "ionic_permittivity": 2.0, "refractive_index": 1.6, "principal_refractive_indices": [1.574, 1.578, 1.645], "birefringence": 0.071, "reflectance_below_the_gap": 0.053, "electronic_polarisability_Å3_per_formula_unit": 13.8, "static_permittivity_tensor": [[4.55, 0, 0.17], [0, 4.53, 0], [0.17, 0, 4.58]], "electronic_permittivity_tensor": [[2.7, 0, -0.02], [0, 2.49, 0], [-0.02, 0, 2.48]], "born_charges_e": [{"site": "Cs", "mean": 1.43, "tensor": [[1.56, -0.07, -0.04], [-0.09, 1.34, -0.06], [-0.04, -0.08, 1.38]]}, {"site": "C1", "mean": -0.52, "tensor": [[-0.62, 0.08, -0.07], [0.13, -0.49, 0.06], [-0.07, 0.06, -0.45]]}, {"site": "C2", "mean": 0.13, "tensor": [[0.14, -0.27, 0.19], [-0.34, 0.22, -0.16], [0.23, -0.12, 0.01]]}, {"site": "C3", "mean": 0.15, "tensor": [[0.45, 0.06, -0.19], [0, -0.04, -0.11], [-0.18, -0.11, 0.03]]}, {"site": "O1", "mean": -1.44, "tensor": [[-1.75, -0.69, 0.14], [-0.42, -1.51, 0.04], [0.05, 0.09, -1.07]]}, {"site": "O2", "mean": -1.6, "tensor": [[-1.34, -0.15, 0.09], [-0.06, -1.81, 0.91], [0.01, 0.64, -1.65]]}, {"site": "O3", "mean": -1.38, "tensor": [[-1.06, -0.05, -0.22], [-0.04, -1.09, -0.29], [-0.07, -0.49, -1.98]]}, {"site": "N1", "mean": -0.49, "tensor": [[-0.95, -0.03, 0.06], [-0.1, -0.21, 0.21], [0.06, 0.15, -0.32]]}, {"site": "N2", "mean": -0.49, "tensor": [[-0.42, -0.41, -0.36], [-0.49, -0.58, -0.28], [-0.42, -0.3, -0.48]]}, {"site": "H1", "mean": 0.63, "tensor": [[0.51, 0.25, 0.37], [0.37, 0.61, 0.34], [0.45, 0.23, 0.79]]}, {"site": "H2", "mean": 0.21, "tensor": [[0.17, -0.01, -0.03], [-0.01, 0.17, 0.08], [-0.07, 0.1, 0.29]]}, {"site": "H3", "mean": 0.14, "tensor": [[0.12, 0.02, 0.02], [0.03, 0.17, 0.11], [0.03, 0.07, 0.15]]}, {"site": "S", "mean": 3.23, "tensor": [[3.19, -0.17, 0.04], [0.13, 3.21, -0.34], [0.02, -0.04, 3.31]]}], "infrared_active_frequencies_cm-1": [48, 51, 60, 65, 66, 71, 79, 92, 95, 102, 105, 106, 109, 114, 135, 144, 156, 180, 181, 183, 201, 345, 355, 377, 381, 390, 391, 541, 543, 546, 550, 643, 649, 650, 650, 674, 679, 797, 803, 862, 866, 876, 878, 956, 957, 976, 977, 1038, 1038, 1064, 1064, 1161, 1171, 1174, 1179, 1203, 1206, 1221, 1247, 1313, 1315, 1357, 1358, 1401, 1401, 1512, 1515, 1574, 1576, 3255, 3255, 3264, 3264, 3301, 3312], "permittivity_that_each_adds": [0.02, 0.0, 0.11, 0.08, 0.18, 0.28, 0.07, 0.01, 0.36, 0.1, 0.06, 0.0, 0.0, 0.05, 0.12, 0.04, 0.05, 0.01, 0.01, 0.03, 0.04, 0.0, 0.02, 0.01, 0.0, 0.0, 0.0, 0.0, 0.01, 0.01, 0.0, 0.06, 0.01, 0.0, 0.01, 0.0, 0.01, 0.0, 0.05, 0.0, 0.0, 0.0, 0.01, 0.0, 0.0, 0.0, 0.01, 0.0, 0.01, 0.02, 0.0, 0.01, 0.03, 0.0, 0.03, 0.0, 0.0, 0.03, 0.0, 0.0, 0.0, 0.0, 0.0, 0.0, 0.0, 0.0, 0.0, 0.0, 0.0, 0.0, 0.0, 0.0, 0.0, 0.01, 0.01], "other_optical_frequencies_cm-1": [40, 46, 48, 54, 55, 65, 68, 79, 86, 91, 96, 96, 104, 114, 116, 119, 129, 129, 143, 155, 169, 179, 186, 194, 349, 355, 377, 379, 385, 392, 538, 538, 546, 550, 651, 654, 656, 663, 678, 683, 799, 810, 858, 862, 888, 894, 955, 957, 973, 976, 1043, 1045, 1062, 1069, 1162, 1164, 1175, 1180, 1207, 1208, 1223, 1237, 1315, 1315, 1355, 1358, 1402, 1403, 1512, 1513, 1572, 1578, 3255, 3255, 3268, 3268, 3305, 3316], "highest_polar_longitudinal_frequency_cm-1": 3331}, "structure": {"cell": {"a": 8.794, "b": 7.986, "c": 9.612, "beta": 91.48}, "sites": [["Cs", "4e", 0.0913, 0.1723, 0.1931], ["C", "4e", 0.4035, 0.7412, 0.5744], ["C", "4e", 0.445, 0.6133, 0.665], ["C", "4e", 0.4602, 0.2118, 0.4887], ["O", "4e", 0.1158, 0.6832, 0.5718], ["O", "4e", 0.2024, 0.5453, 0.1549], ["O", "4e", 0.2121, 0.6111, 0.9081], ["N", "4e", 0.3438, 0.1963, 0.9412], ["N", "4e", 0.4052, 0.0903, 0.849], ["H", "4e", 0.3354, 0.0122, 0.7918], ["H", "4e", 0.3798, 0.5446, 0.7393], ["H", "4e", 0.4417, 0.1165, 0.5657], ["S", "4e", 0.22, 0.6774, 0.0492]], "relaxed_in": "r²SCAN+rVV10", "starting_structure": "a measured one from the Crystallography Open Database"}, "ground_state": {"method": "r²SCAN+rVV10", "program": "dft", "energy_above_hull_meV_per_atom": 215, "magnetic_order": "none"}, "notes_on_the_results": {"notes": ["Of the 2.00 that the ions add to the mean permittivity, 0.36 comes from the vibration at 95 cm⁻¹ (kinetic energy 48% Cs, 20% O, 12% C and 10% N), 0.28 from that at 71 cm⁻¹ (53% Cs, 21% O and 11% N) and 0.18 from that at 66 cm⁻¹ (53% Cs, 19% C and 10% N). The lowest vibration that adds 0.1 or more is at 60 cm⁻¹ (74% Cs and 11% O), and adds 0.11. The polar vibrations' mean frequency, weighted by what each adds and taken over inverse squares, is 93 cm⁻¹.", "The lowest optical vibration's kinetic energy is 49% Cs, 23% O and 12% S, and the highest one's 92% H.", "The structure's symmetry forbids piezoelectricity."], "on_the_method": {"known_error": "In our tests against measurements, in r²SCAN, electronic permittivities of main-group and closed-shell compounds were typically 4% too high (65 crystals), and static ones under 20 were 4% off (85, mostly measured at room temperature), but no tested crystal was molecular or hydrogen-bonded."}}, "run_times": {"this_property": ["r²SCAN+rVV10 finite-difference Γ-point phonons with their ground state (52 atoms, 3×3×3 k-mesh): 17 min on 16 vCPUs (Intel Xeon).", "r²SCAN DFPT permittivity and Born charges with their ground state (52 atoms, 3×3×3 k-mesh, further k-points of its own for the field's response): 49 s on 16 vCPUs (Intel Xeon).", "Together these used 4.8 vCPU-hours."]}}